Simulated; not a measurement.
{"formula": "C8H6BrN", "space_group": "P-1", "property": "electric field gradients and quadrupole couplings", "method": {"name": "r²SCAN+rVV10", "program": "dft", "known_error": "In our tests on 74 crystals, 83 quadrupole couplings of various elements lay typically 10% from the measured ones, and within 25% four times in five, though small ones can be far off."}, "notes": ["The gradients are for atoms at rest. Vzz is the tensor's principal value of largest size. A coupling is the size of eQVzz/h, for the isotope's tabulated quadrupole moment Q (Stone, IAEA, INDC(NDS)-0833, 2021). A site's number counts its element's sites in the structure's order.", "Our tests had no ²H, and no ¹⁴N in a molecule. Where water or a CH₃, NH₃ or NH₄ group turns, a measured coupling is an average, and can be far smaller.", "The remaining notes are on the crystal's structure and ground state.", "In a crystal of molecules, the gap in r²SCAN+rVV10 was typically 35 to 45% narrower than by G₀W₀ in our tests."], "caution": "The crystal's structure or ground state is in some doubt; see the notes after the results.", "structure": {"cell": {"a": 7.144, "b": 7.736, "c": 8.005, "alpha": 74.05, "beta": 62.63, "gamma": 96.87}, "sites": [["C", "2i", 0.1132, 0.2617, 0.4567], ["C", "2i", 0.1564, 0.2529, 0.1297], ["C", "2i", 0.1732, 0.358, 0.2418], ["C", "2i", 0.2108, 0.3399, 0.9316], ["C", "2i", 0.2452, 0.5537, 0.1507], ["C", "2i", 0.2827, 0.5364, 0.8397], ["C", "2i", 0.2977, 0.6416, 0.9527], ["C", "2i", 0.3385, 0.6234, 0.636], ["H", "2i", -0.0627, 0.1865, 0.5505], ["H", "2i", 0.1014, 0.1009, 0.1985], ["H", "2i", 0.1483, 0.3621, 0.5183], ["H", "2i", 0.2038, 0.1588, 0.4673], ["H", "2i", 0.2003, 0.2584, 0.8442], ["H", "2i", 0.2633, 0.6368, 0.2343], ["N", "2i", 0.3837, 0.6891, 0.469], ["Br", "2i", 0.3931, 0.9066, 0.8313]], "relaxed_in": "r²SCAN+rVV10", "starting_structure": "a measured one from the Crystallography Open Database"}, "values": {"sites": {"C1": {"Vzz_1e21_V_per_m2": 0.86, "asymmetry": 0.37}, "C2": {"Vzz_1e21_V_per_m2": 2.61, "asymmetry": 0.09}, "C3": {"Vzz_1e21_V_per_m2": 3.54, "asymmetry": 0.17}, "C4": {"Vzz_1e21_V_per_m2": 3.11, "asymmetry": 0.35}, "C5": {"Vzz_1e21_V_per_m2": 2.46, "asymmetry": 0.26}, "C6": {"Vzz_1e21_V_per_m2": -1.49, "asymmetry": 0.31}, "C7": {"Vzz_1e21_V_per_m2": -3.2, "asymmetry": 0.4}, "C8": {"Vzz_1e21_V_per_m2": -3.66, "asymmetry": 0.05}, "H1": {"Vzz_1e21_V_per_m2": 2.74, "asymmetry": 0.03, "isotope": "2H", "quadrupole_coupling_size_MHz": 0.189, "highest_NQR_line_MHz": 0.143}, "H2": {"Vzz_1e21_V_per_m2": 2.89, "asymmetry": 0.07, "isotope": "2H", "quadrupole_coupling_size_MHz": 0.2, "highest_NQR_line_MHz": 0.154}, "H3": {"Vzz_1e21_V_per_m2": 2.79, "asymmetry": 0.04, "isotope": "2H", "quadrupole_coupling_size_MHz": 0.193, "highest_NQR_line_MHz": 0.147}, "H4": {"Vzz_1e21_V_per_m2": 2.74, "asymmetry": 0.03, "isotope": "2H", "quadrupole_coupling_size_MHz": 0.189, "highest_NQR_line_MHz": 0.144}, "H5": {"Vzz_1e21_V_per_m2": 2.87, "asymmetry": 0.07, "isotope": "2H", "quadrupole_coupling_size_MHz": 0.198, "highest_NQR_line_MHz": 0.152}, "H6": {"Vzz_1e21_V_per_m2": 2.79, "asymmetry": 0.08, "isotope": "2H", "quadrupole_coupling_size_MHz": 0.193, "highest_NQR_line_MHz": 0.148}, "N": {"Vzz_1e21_V_per_m2": -7.69, "asymmetry": 0.18, "isotope": "14N", "quadrupole_coupling_size_MHz": 3.8, "highest_NQR_line_MHz": 3.03}, "Br": {"Vzz_1e21_V_per_m2": 76.5, "asymmetry": 0.14, "Vzz_axis": "towards a neighbouring C", "isotope": "79Br", "quadrupole_coupling_size_MHz": 571, "highest_NQR_line_MHz": 286}}}, "ground_state": {"method": "r²SCAN+rVV10", "program": "dft", "energy_above_hull_meV_per_atom": 311, "magnetic_order": "none"}, "notes_on_the_results": {"notes": ["By Löwdin's projections, Br's p orbital along the axis of Vzz holds 1.17 electrons, and the two across it 1.94 each on average. These counts move charge from anions to cations, so they compare only between sites with like neighbours, and to about 0.03 electron. In our tests such counts followed large changes of a gradient, but not always those of about 10%.", "The remaining notes are on the crystal's structure and ground state.", "The crystal's relaxation moved far from the starting structure.", "Its volume ends 8% smaller than in the measured structure from which it began. The calculation leaves out thermal and zero-point expansion."]}, "run_times": {"this_property": ["r²SCAN+rVV10 single point with electric field gradients (32 atoms, 140 k-points): 21 s on 16 vCPUs (Intel Xeon).", "r²SCAN+rVV10 single point (32 atoms, 140 k-points): 34 s on 16 vCPUs (AMD EPYC).", "Together these used 15 vCPU-minutes."]}}